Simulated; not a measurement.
{"formula": "SrLaCuTe3", "space_group": "Cmcm", "property": "phonon spectrum", "method": {"name": "harmonic phonons by finite displacements in r²SCAN+rVV10", "program": "Our DFT code for the forces and phonopy 4.13 for the interpolation, with our own scripts for the force constants and sums", "known_error": "In our tests of r²SCAN, 11 of 136 crystals with a measured structure had an imaginary mode, and in 7 crystals whose lowest mode was at 20i to 73i cm⁻¹, VASP's lay within 9 cm⁻¹ of it."}, "notes": ["The force constants are from frozen waves at 6 distinct wavevectors, on a superlattice that is at least 8 Å across.", "The LO–TO splitting is from Born charges and ε∞ found by perturbation theory in our DFT code with r²SCAN.", "The optical frequencies at Γ are without the shift of the longitudinal modes.", "The zone's boundary is listed only where a wave doubles the cell.", "The dispersion's lines are in the reciprocal axes of the conventional cell, and run from Γ up to the wave that doubles the primitive cell. A point with * is interpolated, which is least sure for the lowest branches, and can make a real mode imaginary. At ζ = 0 the longitudinal modes have their shift for that direction. On a superlattice under 10 Å across, a low mode with * can be off by half or more, as one was in our test of HfVGe.", "A negative frequency is an imaginary one.", "Wavevectors q are in the reciprocal axes of the conventional cell. After ≡ comes the shortest equivalent one.", "The values leave out spin–orbit coupling.", "The remaining notes are on the crystal's structure and ground state.", "r²SCAN+rVV10 puts Cu's and Ag's filled d levels too high, so such a compound's gap is typically 0.6 to 1.1 eV too narrow, and can close.", "With spin–orbit coupling a gap in r²SCAN+rVV10 is usually too narrow, so it needn't be nearer the real one than the gap without."], "caution": "Some of these results are doubtful; see the notes after them.", "values": {"has_imaginary_modes": true, "most_imaginary_frequency_cm-1": -17, "most_imaginary_at": "q = (1, 0, 0) ≡ (0, 1, 0)", "highest_frequency_cm-1": 175, "optical_frequencies_at_gamma_cm-1": [31, 47, 47, 48, 56, 57, 61, 67, 78, 81, 84, 94, 95, 95, 101, 107, 110, 111, 117, 120, 122, 123, 126, 126, 127, 128, 137, 141, 144, 145, 148, 151, 158], "highest_longitudinal_frequency_at_gamma_cm-1": 175, "frequencies_at_zone_boundary_cm-1": {"q = (1, 0, 0) ≡ (0, 1, 0)": [-17, 29, 37, 44, 48, 49, 49, 50, 51, 54, 65, 66, 75, 89, 89, 90, 100, 104, 104, 114, 117, 117, 120, 124, 125, 127, 128, 130, 134, 137, 138, 145, 146, 147, 158, 167], "q = (0, 0, 1/2)": [13, 13, 27, 27, 40, 40, 56, 56, 67, 67, 79, 79, 82, 82, 87, 87, 98, 98, 106, 106, 112, 112, 123, 123, 125, 125, 125, 125, 136, 136, 142, 142, 151, 151, 168, 168], "q = (1, 0, 1/2) ≡ (0, 1, 1/2)": [29, 29, 42, 42, 43, 43, 49, 49, 53, 53, 75, 75, 82, 82, 83, 83, 103, 103, 107, 107, 115, 115, 119, 119, 126, 126, 130, 130, 134, 134, 137, 137, 157, 157, 163, 163], "q = (1/2, 1/2, 0)": [39, 49, 51, 52, 54, 57, 61, 65, 67, 72, 76, 78, 80, 83, 83, 96, 103, 105, 109, 117, 120, 121, 125, 129, 129, 131, 132, 133, 134, 134, 139, 140, 141, 144, 151, 158], "q = (1/2, 1/2, 1/2)": [48, 48, 54, 54, 57, 57, 66, 66, 73, 73, 78, 78, 79, 79, 84, 84, 104, 104, 110, 110, 120, 120, 124, 124, 130, 130, 132, 132, 136, 136, 140, 140, 147, 147, 155, 155]}, "dispersion_cm-1": {"(ζ, 0, 0)": {"ζ = 0": [0, 0, 0, 31, 47, 47, 48, 56, 58, 61, 67, 78, 81, 84, 94, 95, 96, 101, 107, 110, 111, 117, 120, 122, 123, 126, 126, 128, 137, 141, 144, 145, 148, 151, 158, 169], "ζ = 1/2*": [39, 51, 51, 52, 54, 58, 58, 64, 69, 71, 77, 78, 79, 83, 83, 94, 105, 106, 108, 117, 119, 122, 125, 129, 130, 131, 131, 133, 133, 136, 138, 140, 141, 145, 151, 158], "ζ = 1": [-17, 29, 37, 44, 48, 49, 49, 50, 51, 54, 65, 66, 75, 89, 89, 90, 100, 104, 104, 114, 117, 117, 120, 124, 125, 127, 128, 130, 134, 137, 138, 145, 146, 147, 158, 167]}, "(0, ζ, 0)": {"ζ = 0": [0, 0, 0, 31, 47, 47, 48, 56, 57, 61, 71, 78, 81, 84, 95, 95, 97, 101, 107, 110, 115, 117, 120, 122, 123, 126, 127, 128, 136, 137, 141, 144, 145, 148, 153, 172], "ζ = 1/2*": [-7, 25, 27, 34, 47, 47, 48, 50, 54, 63, 63, 71, 79, 84, 92, 100, 100, 102, 106, 111, 113, 117, 119, 123, 123, 127, 127, 129, 136, 138, 139, 141, 146, 151, 154, 169], "ζ = 1": [-17, 29, 37, 44, 48, 49, 49, 50, 51, 54, 65, 66, 75, 89, 89, 90, 100, 104, 104, 114, 117, 117, 120, 124, 125, 127, 128, 130, 134, 137, 138, 145, 146, 147, 158, 167]}, "(0, 0, ζ)": {"ζ = 0": [0, 0, 0, 32, 47, 47, 48, 56, 57, 65, 67, 78, 81, 84, 94, 95, 99, 101, 107, 110, 111, 117, 120, 122, 123, 126, 126, 127, 134, 137, 141, 144, 148, 151, 158, 175], "ζ = 1/4*": [4, 14, 19, 30, 38, 46, 53, 57, 61, 68, 68, 78, 83, 83, 92, 92, 99, 103, 104, 107, 110, 115, 122, 123, 123, 126, 126, 126, 135, 137, 141, 143, 149, 152, 161, 173], "ζ = 1/2": [13, 13, 27, 27, 40, 40, 56, 56, 67, 67, 79, 79, 82, 82, 87, 87, 98, 98, 106, 106, 112, 112, 123, 123, 125, 125, 125, 125, 136, 136, 142, 142, 151, 151, 168, 168]}}, "density_of_states": {"bin_width_cm-1": 10, "percent_of_modes": [0, 1, 1, 3, 7, 10, 7, 6, 7, 5, 8, 7, 12, 12, 8, 5, 1, 0], "percent_imaginary": 0.1}, "mean_frequency_cm-1": null, "zero_point_energy_meV_per_atom": null, "vibrational_entropy_J_per_K_mol_atoms": null, "isochoric_heat_capacity_J_per_K_mol_atoms": null}, "structure": {"cell": {"a": 4.43, "b": 14.425, "c": 11.858}, "sites": [["Sr", "4c", 0, 0.2481, 0.25], ["La", "4a", 0, 0, 0], ["Cu", "4c", 0, 0.5302, 0.25], ["Te", "4c", 0, 0.9219, 0.25], ["Te", "8f", 0, 0.3545, 0.5773]], "relaxed_in": "r²SCAN+rVV10", "starting_structure": "a calculated one from the Open Quantum Materials Database"}, "ground_state": {"method": "r²SCAN+rVV10", "program": "our DFT code", "energy_above_hull_meV_per_atom": 39, "magnetic_order": "none"}, "notes_on_the_results": {"notes": ["There are imaginary modes at 1 of the 6 wavevectors that were calculated. The lowest calculated mode is 17i cm⁻¹ at the zone-boundary point q = (1, 0, 0) ≡ (0, 1, 0). It has 49% of its kinetic energy on Te, 28% on Sr and 20% on La, and moves the atoms mostly along c. Sr moves furthest. So the crystal would probably distort at 0 K, unless zero-point motion prevents it. Heat can make such a structure stable, which harmonic phonons can't show.", "The sums over the modes don't count as values, since they need every mode to be real. With every imaginary mode taken as a real one of the same size, the sums over the zone give a mean frequency of 100 cm⁻¹, a zero-point energy of 18.5 meV per atom, and at 298 K an entropy of 45.7 and a heat capacity of 24.4 J/(K·mol of atoms)."]}, "run_times": {"this_property": ["Our DFT code, r²SCAN+rVV10 single point (12 atoms, 96 k-points): 35 s on 4 vCPUs (AMD EPYC).", "Our DFT code, r²SCAN+rVV10 single point, 55 runs: from 18 s (12 atoms, 96 k-points) to 60 s (24 atoms, 48 k-points) on 16 vCPUs (AMD EPYC), summing to 38 min.", "Our DFT code, r²SCAN DFPT permittivity and Born charges with their ground state (12 atoms, 80 k-points, further k-points of its own for the field's response): 82 s on 16 vCPUs (AMD EPYC).", "phonopy, phonon spectrum and thermal properties from given force constants (12 atoms): 6 s on 4 vCPUs (Intel Xeon).", "phonopy, phonon density of states from given force constants (12 atoms): 3 s on 4 vCPUs (Intel Xeon).", "phonopy, phonon dispersion from given force constants (12 atoms): 2 s on 4 vCPUs (Intel Xeon).", "Together these used 11 vCPU-hours."]}}